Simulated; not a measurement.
{"formula": "Nb14MoPd", "space_group": "P4/mmm", "property": "orbital make-up of the electronic states", "method": {"name": "r²SCAN, with Löwdin's projections of the states", "program": "our DFT code", "known_error": "In our tests on 61 crystals, our DFT code and VASP agreed within 0.05 eV on a centre and 1 point on a share nine times in ten, but another choice of orbitals often changes a share by 10 to 60% of itself, and typically moves a centre by 0.1 eV, or by 0.3 for an early metal's d and 0.7 for a metal's p."}, "notes": ["Our DFT code projects the states on free atoms' orbitals, made orthogonal by Löwdin's method, and our own script averages over energy, so counts and shares are approximate.", "A shell's centre is the mean energy of the middle 80% of its filled states, over all its element's atoms, and its marks are the means around their 10% and 90% points. Its count includes its share of the bonds, so a formally empty shell has one too.", "Energies are from the Fermi level, and states are counted down to −12 eV, or −17 for Nb 4d and Mo 4d. A shell may have gaps between its marks, so its centre is a mean and needn't be a level. Weight in a distant band can pull a mark far out, and the centre too.", "Densities of states are of both spins, and are converged to about 5%, except beside narrow peaks and in dips. Those at the Fermi level are averaged over about 0.1 eV, so beside a steep edge they take in its tail.", "The rest of the states lies in shells that aren't named, such as most elements' outer s, or in no orbital, as between the atoms. Most metals' empty p shells aren't projected on, so their neighbours' counts and shares take in part of that weight."], "values": {"filled_shells": {"Nb 4d": {"electrons_per_atom": 4.2, "centre_eV": -1.75, "lower_mark_eV": -3.5, "upper_mark_eV": -0.4}, "Mo 4d": {"electrons_per_atom": 5.2, "centre_eV": -1.99, "lower_mark_eV": -3.4, "upper_mark_eV": -0.5}, "Pd 4d": {"electrons_per_atom": 9.1, "centre_eV": -3.88, "lower_mark_eV": -4.4, "upper_mark_eV": -2.0}}, "states_at_the_fermi_level_per_eV_per_atom": 0.91, "mean_states_per_eV_per_atom_in_ranges_from_the_fermi_level": {"−1.5 to 0 eV": 1.35, "−0.3 to 0 eV": 1.15, "0 to 0.3 eV": 0.77, "0 to 1.5 eV": 0.66}, "shares_at_the_fermi_level_percent": {"Nb 4d": 79, "Mo 4d": 5, "Pd 4d": 1, "the rest": 15}, "states_at_the_fermi_level_per_eV_per_atom_of_its_element": {"Nb 4d": 0.82, "Mo 4d": 0.73, "Pd 4d": 0.17}}, "structure": {"cell": {"a": 6.546, "c": 6.567}, "sites": [["Nb", "1a", 0, 0, 0], ["Nb", "1c", 0.5, 0.5, 0], ["Nb", "2e", 0, 0.5, 0.5], ["Nb", "2f", 0, 0.5, 0], ["Nb", "8r", 0.2468, 0.2468, 0.2516], ["Mo", "1b", 0, 0, 0.5], ["Pd", "1d", 0.5, 0.5, 0.5]], "relaxed_in": "r²SCAN", "starting_structure": "a calculated one from the Alexandria database"}, "ground_state": {"method": "r²SCAN", "program": "our DFT code", "energy_above_hull_meV_per_atom": 3, "magnetic_order": "none"}, "notes_on_the_results": {"notes": ["Within 1.5 eV of the Fermi level the density of states, per eV and atom and averaged over about 0.1 eV, is highest (1.62) at −0.45 eV. It stays above half of that from −1.93 to +0.13 eV, which reaches beyond those 1.5 eV. Within 1.5 eV of the Fermi level it is lowest (0.47) at +1.20 eV."]}, "run_times": {"this_property": ["Our DFT code, r²SCAN single point with density of states (16 atoms, 6×6×6 k-mesh, 10×10×10 k-mesh for the density of states): 35 s on 16 vCPUs (AMD EPYC)."]}}